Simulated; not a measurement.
{"formula": "Ba3SnTe4", "space_group": "P4/mmm", "property": "relaxed structure and formation energy", "method": {"name": "r²SCAN+rVV10", "program": "dft", "known_error": "On compounds with a large volume per atom in our tests, it missed measured formation enthalpies by 0.06 eV per atom and volumes by 1.7% on average. Its competing phases and elements may have used any of our builds. Put on one zero, their energies agreed within 0.13 meV per atom in nine of ten, but about one magnetic run in fifty ended in another state."}, "notes": ["A learned potential took the relaxation's first steps, and DFT finished it. No distortion of lower symmetry was looked for, except any that an order of spins or orbitals brings, so the crystal may be unstable against one.", "The values with spin–orbit coupling rest on a further run, with no atom moved. All the others leave it out.", "The hull is built from a list of measured and predicted phases of these elements, in the same method. Most of those were relaxed by a learned potential and then loosely by DFT, which in a few left the potential's cell as it was.", "A label such as Ba1 counts that element's sites, in the structure's order.", "The formation energy is relative to bcc Ba, grey Sn and trigonal Te.", "Our list of phases has no other structure of this formula, so none was compared.", "Without spin–orbit coupling, a narrow gap in r²SCAN+rVV10 of a compound of Sb, Te, Hg or Tl can be too wide as well as too narrow.", "With spin–orbit coupling a gap in r²SCAN+rVV10 is usually too narrow, so it needn't be nearer the real one than the gap without."], "structure": {"cell": {"a": 4.863, "c": 13.746}, "sites": [["Ba", "1a", 0, 0, 0], ["Ba", "2h", 0.5, 0.5, 0.2551], ["Sn", "1b", 0, 0, 0.5], ["Te", "1c", 0.5, 0.5, 0], ["Te", "1d", 0.5, 0.5, 0.5], ["Te", "2g", 0, 0, 0.2601]], "relaxed_in": "r²SCAN+rVV10", "before_relaxation": {"source": "a calculated one from the Alexandria database", "space_group": "P4/mmm", "cell": {"a": 4.911, "c": 13.906}, "sites": [["Ba", "1a", 0, 0, 0], ["Ba", "2h", 0.5, 0.5, 0.2554], ["Sn", "1b", 0, 0, 0.5], ["Te", "1c", 0.5, 0.5, 0], ["Te", "1d", 0.5, 0.5, 0.5], ["Te", "2g", 0, 0, 0.2607]]}}, "values": {"formation_energy_eV_per_atom": -1.597, "energy_above_hull_meV_per_atom": 59, "cohesive_energy_eV_per_atom": 4.12, "band_gap_eV": 1.15, "gap_is_direct": false, "least_direct_gap_eV": 1.16, "density_g_per_cm3": 5.32, "volume_Å3_per_atom": 40.64, "magnetic_order": "none", "formation_energy_with_spin_orbit_eV_per_atom": -1.589, "band_gap_with_spin_orbit_eV": 1.02, "least_direct_gap_with_spin_orbit_eV": 1.02, "dimensions_of_bonding": 3, "is_polar": false, "nearest_neighbours_Å": {"Sn–Te": 3.3, "Ba–Te": 3.37}, "neighbours": {"Ba1": "6 Te (4 at 3.44 and 2 at 3.57 Å) [BaTe₆ octahedron]", "Ba2": "6 Te (1 at 3.37, 4 at 3.44 and 1 at 3.51 Å) [BaTe₆ octahedron]", "Sn": "6 Te (2 at 3.30 and 4 at 3.44 Å) [SnTe₆ octahedron]", "Te1": "6 Ba (4 at 3.44 and 2 at 3.51 Å)", "Te2": "2 Ba at 3.37 Å and 4 Sn at 3.44 Å", "Te3": "1 Sn at 3.30 Å and 5 Ba (4 at 3.44 and 1 at 3.57 Å)"}, "lowest_mixture_of_other_formulas": [{"formula": "BaTe", "space_group": "Fm-3m", "share_of_atoms": 0.75, "formation_energy_eV_per_atom": -2.114, "structure_is_from": "the Materials Project"}, {"formula": "SnTe", "space_group": "Fm-3m", "share_of_atoms": 0.25, "formation_energy_eV_per_atom": -0.283, "structure_is_from": "the Materials Project"}], "energy_above_that_mixture_meV_per_atom": 59}, "notes_on_the_results": {"notes": ["Through its 6 Te, Ba1 shares edges with 12 Ba, and corners with 4 Ba (Ba–Te–Ba 180°) and 2 Sn. Through its 6 Te, Ba2 shares edges with 8 Ba and 4 Sn, and corners with 6 Ba (Ba–Te–Ba 178 to 180°). Through its 6 Te, Sn shares edges with 8 Ba and 4 Sn, and corners with 2 Ba and 4 Sn (Sn–Te–Sn 180°).", "No moments survive from a start with parallel spins.", "The band gap is indirect, from R to X. At their nearest, the two edges' k-points lie 0.23 Å⁻¹ apart. The least direct gap lies at X."]}, "run_times": {"relaxation_and_ground_state": ["The learned potential PET-MAD, first guess at the structure, which DFT may not use (8 atoms): 17 s on 4 vCPUs (AMD EPYC).", "r²SCAN+rVV10 single point, 2 runs (8 atoms): 9 s (16 k-points) and 10 s (32 k-points, spin-polarised) on 4 vCPUs (AMD EPYC).", "r²SCAN+rVV10 relaxation (8 atoms, 32 k-points, 5 steps): 17 s on 4 vCPUs (AMD EPYC).", "r²SCAN+rVV10 relaxation (8 atoms, 128 k-points, 4 steps): 15 s on 16 vCPUs (AMD EPYC).", "r²SCAN+rVV10 single point with band energies, 6 runs (8 atoms, 32 k-points): from 7 s (bands at 8 k-points) to 14 s (bands at 26 k-points) on 4 vCPUs (AMD EPYC), summing to 56 s.", "r²SCAN+rVV10+SOC single point with band energies, 2 runs (8 atoms, 16 k-points): 10 s (bands at 8 k-points) and 11 s (with a search for the band edges over many further k-points) on 16 vCPUs (AMD EPYC).", "Together these used 17 vCPU-minutes."]}}